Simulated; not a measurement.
{"formula": "C2H7NaO4S2", "space_group": "Pna2_1", "property": "refractive index and optical absorption", "method": {"name": "r²SCAN+rVV10 by independent particles, moved to HSE06's gap, without excitons, local fields, phonons or spin–orbit coupling", "program": "dft", "known_error": "In our tests on 54 crystals with direct gaps over 1.2 eV, it missed the refractive index measured below the gap by 3% on average, while Abbe numbers were about a quarter too high, and absorption near the edge was often only half the measured."}, "notes": ["Local fields would lower the index and the absorption most for light polarised perpendicular to its layers. In our tests on four layered semiconductors, that index less the one within the layers was 0.2 to 0.6 too high, so a large birefringence may be half the real one, and a small one many times too small or of the wrong sign.", "The remaining notes are on the crystal's structure and ground state.", "The gap in r²SCAN+rVV10 is typically 20 to 30% too narrow, by our tests."], "values": {"refractive_index_at_long_wavelengths": 1.6, "electronic_permittivity": 2.55, "refractive_index_at_589_nm": 1.61, "refractive_index_at_589_nm_by_polarisation": {"along a": 1.63, "along b": 1.6, "along c": 1.61}, "birefringence_at_long_wavelengths": 0.026, "birefringence_at_589_nm": 0.028, "abbe_number": 51, "onset_of_direct_absorption_at_1_per_μm_eV": 5.76, "onset_above_band_gap_eV": 0.0, "onset_of_direct_absorption_at_10_per_μm_eV": 6.31, "direct_absorption_at_589_nm_per_μm": 0, "efficiency_of_an_ideal_solar_cell_0.5_μm_thick_by_direct_absorption_percent": 0.0}, "structure": {"cell": {"a": 23.352, "b": 4.898, "c": 6.035}, "sites": [["Na", "4a", 0.2353, 0.1773, 0], ["H", "4a", 0.0131, 0.9232, -0.007], ["H", "4a", 0.0791, 1.0012, 0.7186], ["H", "4a", 0.0845, 0.2277, 0.3367], ["H", "4a", 0.0804, 0.3285, 0.8399], ["H", "4a", 0.0948, 0.546, 0.4724], ["H", "4a", 0.1699, 0.7152, 0.8771], ["H", "4a", 0.1692, 0.7169, 0.1312], ["C", "4a", 0.0686, 0.2155, 0.6907], ["C", "4a", 0.0996, 0.3252, 0.4888], ["O", "4a", 0.164, 0.8344, 0.0035], ["O", "4a", 0.1825, 0.9664, 0.5026], ["O", "4a", 0.1958, 0.3957, 0.7019], ["O", "4a", 0.1983, 0.3933, 0.3015], ["S", "4a", 0.0088, 0.747, 0.1641], ["S", "4a", 0.1743, 0.261, 0.5]], "relaxed_in": "r²SCAN+rVV10", "starting_structure": "a measured one from the Crystallography Open Database"}, "ground_state": {"method": "r²SCAN+rVV10", "program": "dft", "energy_above_hull_meV_per_atom": 94, "magnetic_order": "none"}, "notes_on_the_results": {"notes": ["Every transition is moved up by 0.95 eV, which makes the least direct gap 5.76 eV, as in HSE06. That is also its band gap.", "The transition across r²SCAN+rVV10's least direct gap, at Γ, is allowed: its Kane energy 2|p|²/m is 1.15 eV, as a mean over polarisations (0.00 along a, 0.00 along b and 3.5 along c). Several states lie at each end, and the Kane energy is summed over those at one end. Another strong transition lies only 0.07 eV higher, and isn't counted.", "Some polarisation reaches 1 per μm at 5.76 eV, and at 6.51 eV all of them do, a spread of 0.75 eV. By axis, it is first reached at 6.51 eV along a, 5.79 eV along b and 5.76 eV along c.", "Up to 13 eV, the mean ε₂, smoothed by 0.1 eV, has peaks of 0.85 at 6.5 eV and 3.5 at 11.4 eV.", "The onsets share the error of HSE06's gap. In our tests on crystals other than halides to which it gave 4 to 6 eV, HSE06 missed 14 measured band gaps by 0.4 eV on average, nearly always too narrow, and 28 edges of absorption by as much, either way."]}, "run_times": {"this_property": ["HSE06 single point with band energies (64 atoms, 12 k-points, bands at 6 k-points): 37 s on 32 vCPUs (AMD EPYC).", "r²SCAN+rVV10 single point with independent-particle optics (64 atoms, 24 k-points, 12-point k-mesh for the optics, 282 bands, k·p interpolation between the k-points): 54 s on 16 vCPUs (AMD EPYC).", "r²SCAN+rVV10 single point with independent-particle optics (64 atoms, 24 k-points, 1 k-point for the optics, 107 empty bands): 35 s on 16 vCPUs (AMD EPYC).", "Together these used 43 vCPU-minutes."]}}